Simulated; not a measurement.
{"formula": "La2Co2Rh3B4", "space_group": "Fmmm", "property": "magnetocrystalline anisotropy and orbital moments", "method": {"name": "r²SCAN with spin–orbit coupling, in the projected form, by second variation, summed by tetrahedra", "program": "dft", "known_error": "On 20 ferromagnetic metals in our tests, given their measured structures and orders, it had the measured easy direction for 16 and the anisotropy constant within a factor of two for 10, but another order can reverse its sign. r²SCAN has no unique form for spins that can tilt. On 60 random magnets with small cells, in the DFT code but with smearing, older PAW data and coarser k-meshes, the spin–orbit part in its multicollinear form, which we trust less, differed from the projected form's by a median of 21%, and had the other sign for 6. In the projected form, second variation came within 10% of self-consistent runs for 56 of the 58 of those that had both."}, "notes": ["The anisotropy is for 0 K, and includes the dipolar energy. We haven't tested the orbital moments against measurements.", "The remaining notes are on the crystal's structure and ground state.", "r²SCAN puts the magnetic metals Cr, Fe and Co too low in energy beside many of their compounds, so one that has been made can seem unstable, most of all where that element is among its competing phases."], "caution": "The crystal's structure or ground state is in some doubt; see the notes after the results.", "values": {"anisotropy_constant_MJ_per_m3": 0.014, "anisotropy_energy_meV_per_magnetic_atom": 0.0062, "easy_axis": "a", "hard_axis": "b", "direction_is_clear_of_the_k_point_error": true, "orbital_moments_μB": {"spins along a": {"Co": 0.004}, "spins along c": {"Co": 0.007}}}, "structure": {"cell": {"a": 5.371, "b": 9.936, "c": 10.948}, "sites": [["La", "8i", 0, 0, 0.3537], ["Co", "8f", 0.25, 0.25, 0.25], ["Rh", "4a", 0, 0, 0], ["Rh", "8e", 0.25, 0.25, 0], ["B", "16m", 0, 0.1658, 0.1374]], "relaxed_in": "r²SCAN", "starting_structure": "a calculated one, made by putting other elements into a structure from the Materials Project or the Crystallography Open Database and relaxing it with the learned potential PET-OMat"}, "ground_state": {"method": "r²SCAN", "program": "dft", "energy_above_hull_meV_per_atom": 11, "magnetic_order": "antiferromagnetic", "kind_of_order_is_decided_in_this_method": false}, "notes_on_the_results": {"notes": ["In the calculated order, spins are parallel out to 5.37 Å, and opposed in all of the Co–Co pairs at 5.47 Å and in none at 5.65 Å. The real crystal's pattern can be another.", "Spin–orbit coupling is added to the collinear state by second variation. In r²SCAN the spin moments within atomic spheres are Co ±0.26 μB.", "The easiest direction is a. Spins along c cost 0.0062 meV per magnetic atom more, and along b, the hardest, 0.0068. The barrier between the first two is K = 0.0137 MJ/m³, to within about 0.0025 from the k-points and how they are summed.", "In meV per magnetic atom, the energy along c less that along a is made of +0.0054 from spin–orbit coupling in second variation with smearing, +0.0002 from removing the smearing and +0.0006 from the dipolar fields between the atoms (without a sample's shape). Half the change in each element's spin–orbit energy is La +0.0033, Co +0.0028, Rh −0.0006, B +0.0000. That splits what two elements cause together equally between them, and would add up to the first part if second order were exact.", "Orbital moments are means over a site's atoms, projected on orthogonalised (Löwdin) atomic orbitals, in second variation, and positive where parallel to the atom's spin.", "The dipolar part is summed over the spin density of the run without spin–orbit coupling. It leaves out each atom's field on itself, taking an atom to be all the points that lie nearest to it.", "In its projected form, r²SCAN sees the spin density only along the direction that is being tested, so a tilt of the spins away from that direction has no exchange field.", "The finest k-mesh has 1,152 points. The directions' energies are summed on it by tetrahedra, which have no smearing but converge more slowly with the k-mesh. The density, the spin and orbital moments and the elements' shares have a Gaussian smearing of 0.1 eV. The PAW data and the cutoff, of 561 eV, are the defaults of the DFT code.", "The remaining notes are on the crystal's structure and ground state.", "The magnetic order is undecided, since the lowest states are too close to rank with confidence. DFT often gives a metal weak moments that the real one lacks, so this one's may not be real."]}, "run_times": {"this_property": ["r²SCAN single point (22 atoms, 144 k-points, spin-polarised): 58 s on 8 vCPUs (Intel Xeon).", "NumPy and SciPy, dipolar sum over the spin density: 14 s on 8 vCPUs (Intel Xeon).", "r²SCAN single point with force-theorem magnetic anisotropy, continued from the converged state (22 atoms, 144 k-points, 1,152-point k-mesh for the non-self-consistent bands, spin-polarised): 8.5 min on 8 vCPUs (Intel Xeon).", "Together these used 78 vCPU-minutes."]}}